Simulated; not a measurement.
{"formula": "IrPt3Si4", "space_group": "Pm", "property": "electric field gradients and quadrupole couplings", "method": {"name": "r²SCAN", "program": "dft", "known_error": "These runs use's own PAW data, which differ from the ground state's."}, "notes": ["The gradients are for atoms at rest. Vzz is the tensor's principal value of largest size. A coupling is the size of eQVzz/h, for the isotope's tabulated quadrupole moment Q (Stone, IAEA, INDC(NDS)-0833, 2021). A site's number counts its element's sites in the structure's order.", "Spin–orbit coupling is left out, which can move the gradients at and beside Ir and Pt. In our tests it moved some heavy elements' by next to nothing, and Bi's in Bi₂Se₃ by over half."], "structure": {"cell": {"a": 5.508, "b": 3.592, "c": 5.987, "beta": 90.37}, "sites": [["Ir", "1a", 0, 0, 0], ["Pt", "1a", 0.4996, 0, 0.1073], ["Pt", "1b", 0.4899, 0.5, 0.4989], ["Pt", "1b", 0.9918, 0.5, 0.6089], ["Si", "1a", 0.3135, 0, 0.7239], ["Si", "1a", 0.8245, 0, 0.3797], ["Si", "1b", 0.1668, 0.5, 0.2174], ["Si", "1b", 0.6853, 0.5, 0.8905]], "relaxed_in": "r²SCAN", "starting_structure": "a guess, made by putting other elements into another crystal's structure, and relaxing or resizing it with learned potentials"}, "values": {"sites": {"Ir": {"Vzz_1e21_V_per_m2": -7.47, "asymmetry": 0.24, "Vzz_axis": "at 54° to its shortest bond (to Si)", "isotope": "191Ir", "quadrupole_coupling_size_MHz": 147, "highest_NQR_line_MHz": 74.4}, "Pt1": {"Vzz_1e21_V_per_m2": 10.6, "asymmetry": 0.79}, "Pt2": {"Vzz_1e21_V_per_m2": 8.07, "asymmetry": 0.39}, "Pt3": {"Vzz_1e21_V_per_m2": -7.62, "asymmetry": 0.68}, "Si1": {"Vzz_1e21_V_per_m2": -3.96, "asymmetry": 0.56}, "Si2": {"Vzz_1e21_V_per_m2": -3.01, "asymmetry": 0.28}, "Si3": {"Vzz_1e21_V_per_m2": 4.23, "asymmetry": 0.47}, "Si4": {"Vzz_1e21_V_per_m2": 2.99, "asymmetry": 0.79}}}, "ground_state": {"method": "r²SCAN", "program": "dft", "energy_above_hull_meV_per_atom": 0, "magnetic_order": "none"}, "notes_on_the_results": {"notes": ["By Löwdin's projections in the DFT code, Ir's d orbitals hold 8.14 electrons, and dxy + dx²−y² − (dxz + dyz)/2 − dz² is +0.02, with z along the axis of Vzz. These counts move charge from anions to cations, so they compare only between sites with like neighbours, and to about 0.03 electron. A positive imbalance makes Vzz more positive, but uneven p orbitals, which aren't counted, often outweigh it.", "The gradient at Pt1, Pt2 and Pt3 is what is left of large parts that cancel.", "The gradient at Ir is less sure than the known error says.", "At Pt1, Pt2, Pt3, Si1, Si2, Si3 and Si4, a coarser mesh of k-points may change the gradient by up to a quarter, or by 0.04 × 10²¹ V/m² where it is small.", "We haven't compared a gradient at Pt1, Pt2 and Pt3 with measurement, so the known error doesn't cover it."]}, "run_times": {"this_property": ["r²SCAN single point with electric field gradients (8 atoms, 3,300 k-points): 1.7 min on 16 vCPUs (Intel Xeon).", "r²SCAN single point with electric field gradients on a coarser k-mesh as a check (8 atoms, 1,512 k-points): 74 s on 4 vCPUs (Intel Xeon).", "r²SCAN single point (8 atoms, 720 k-points): 18 s on 16 vCPUs (AMD EPYC).", "Together these used 37 vCPU-minutes."]}}